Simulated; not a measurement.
{"property": "formation energy and charge levels of a defect in a 2D semiconductor or insulator", "host": "monolayer MoTe₂ (2H)", "formula": "MoTe2", "defect": "an adatom of Mn", "symbol": "Mn_ad", "series": ["Adatoms on monolayer MoTe₂, with what is put in changing", "Monolayers with Mn as an adatom, with the host changing"], "method": "Plane-wave PAW DFT in our DFT code, on a free-standing monolayer that repeats only in its plane, with no symmetry and no vibrations. r²SCAN+rVV10 made 115 rough relaxations in a cell of 36 sites at one k-point, from different sites, remade bonds, random moves and net spins, and from the lowest neutral shapes among 120 relaxations in a learned potential. The search had no starts from the learned potential PET-MAD. In 3,051 other cases its starts gave a neutral form over 0.1 eV (4% of a typical gap) below the other first starts' in 1.0%, and such a form of another defect in 2.4%. That test covered only neutral states. r²SCAN+rVV10 relaxed the lowest few at each charge in the main cell of 108 sites at Γ, and HSE06, which has no dispersion here, relaxed the lowest few of those, and each charge's shape at the next. r²SCAN+rVV10 also tried HSE06's lowest. rev-vdW-DF2 relaxed only r²SCAN+rVV10's lowest, or failing that HSE06's. Each of these three functionals has its own lattice, which is held. Forces were brought under 0.025 eV/Å. The charges from −2 to +2 were tried. The screened hybrid is a single point on HSE06's structure. It is r²SCAN with a share of exact exchange that follows the sheet's calculated screening, from 5% at short range to 100% at long range. Spin–orbit coupling is only in the values that name it, which are single points with any moment along the normal. Each listed charge's lowest state in the main cell was tested by our DFT code's search for lower electronic states. A charged cell is corrected to a lone defect by our own form of the dielectric-slab correction (after Komsa and others, Phys. Rev. X 4, 031044), with r²SCAN+rVV10's static polarisabilities and the far atoms' potentials.", "lab_check_and_known_error": "This kind missed its lab check for levels, sites and ionisation energies, and passed it for the type of doping. The levels were measured by tunnelling in Mo and W dichalcogenides on substrates, while these sheets are free, and are themselves uncertain by 0.1 to 0.35 eV. With spin–orbit shifts added, HSE06's one-electron levels missed 21 measured depths by 0.30 eV on average (14% of the gap, against a mark of 10%), mostly by being shallower, and ordered 87% of clearly different pairs rightly. Its charge transition levels missed 12 by 0.29 eV (15%), the screened hybrid's by 0.27 (14%), and both ordered only 55% rightly. HSE06 had the measured type of doping in 24 of 26 cases, and the site, shape or spin in 10 of 14, some of them measured on thicker crystals, and two hosts' ionisation energies missed by 3% on average. Before doubtful measurements were set aside those were 25 of 29, 10 of 15 and, for three hosts, 6%. No formation energy was checked against a measurement. In r²SCAN+rVV10, and mostly in Mo and W dichalcogenides, a cell about twice as large moved formation energies and levels by 0.02 eV on average (under 1% of the mean energy or gap), though a shallow carrier's can move by 0.2. In that functional VASP repeated 49 formation energies to 0.02 eV on average (0.7% of their mean size), and 99 levels to under 0.01 eV (0.3% of the gap). In 59 cases from across this kind, a search with three times the starts found an HSE06 state that was over 0.1 eV lower (4% of a typical gap) at 10 of 195 charges, by up to 0.85 eV, though at none in a Mo or W dichalcogenide.", "definitions": "A defect counts as named while its guests stay near their sites and no other atom leaves its own by most of a bond. Other defects of the same atoms, such as swaps, weren't searched in full. Charge transition levels are thermodynamic, between the lowest shapes and spins found at each charge, and include the weakly screened energy of charging a sheet in vacuum. Of the band gaps, only the screened hybrid's and G₀W₀'s have that energy too, so a level just beyond another method's edge (a negative depth) can be inside a free sheet's gap. The screened hybrid's depths can be a few tenths of an eV too large, as its gap is mostly wider than G₀W₀'s and lacks spin–orbit coupling. A substrate or a dielectric would narrow the gap, and make donors and acceptors shallower. A carrier spreads over the cell if its mean weight on the outer half of the atoms is over 60% of that on all. A charge that is only such a carrier isn't counted, and a method that doesn't hold a charge has no value for its levels. A defect that is positive at mid-gap acts as a donor, and one that is negative as an acceptor, while a neutral one may still be a deep trap. There two charges are given where a level lies within 0.1 eV, and a neutral defect's spread carrier counts as given up. The screening length is 2π times the in-plane polarisability. One-electron levels are Kohn–Sham eigenvalues above that method's valence band, aligned by the far atoms with no charge correction. They're among the ten bands on either side of the last filled one, less those that spread over the cell. Without spin or spin–orbit coupling each holds two electrons. HSE06's solid reservoirs have r²SCAN+rVV10's cells, which are scaled to its own minimum unless they hold layers, chains or molecules. In a limit that is rich in one of the host's elements, the monolayer sets the other's, and no further compound is considered. A method in which the monolayer is unstable against its elements has no such limits. Heights count from the bent sheet, and nearest atoms are in Å from the defect's middle, with z along the normal. Moments are Hirshfeld's. A small v is a vacancy.", "notes": ["The functionals differ over magnetic metals, and HSE06 suits them least, so formation energies from metallic Mn are less sure, though the levels don't rest on that. In HSE06, r²SCAN+rVV10 and rev-vdW-DF2 that metal has 4.0, 2.8 and 0.5 μB, and a cohesion of 2.3, 3.3 and 4.0 eV an atom.", "In HSE06 neutral Mn_ad is metastable, since a separate search found the same atom 0.70 eV lower inside the layer. No barrier between them was calculated.", "Mn_ad(0) has another spin within 0.05 eV in HSE06, so its spin is undecided.", "Mn_ad(0) has opposed moments in HSE06, which favours them, so it may be a broken-symmetry stand-in for the true spin state. Its largest moment is 5.5 μB there, and 5.3 in r²SCAN+rVV10.", "Mn_ad(0) ended with other moments in rev-vdW-DF2 than it started with.", "Mn_ad(-1) has another spin within 0.05 eV in HSE06, so its spin is undecided.", "Mn_ad(-1) has opposed moments in HSE06, which favours them, so it may be a broken-symmetry stand-in for the true spin state. Its largest moment is 5.4 μB there, and 5.3 in r²SCAN+rVV10.", "In HSE06 the level to the charge +2 lies well inside the valence band, and isn't listed.", "In HSE06 the level to the charge -2 lies well inside the conduction band, and isn't listed.", "In HSE06 and the screened hybrid the charge -1 is stable over less than 0.15 eV, which is within the method's error."], "host_values": {"lattice_constants_Å": {"HSE06": [3.512], "r²SCAN+rVV10": [3.54], "rev-vdW-DF2": [3.538]}, "bonds_in_HSE06_Å": {"Mo–Te": [2.7]}, "band_gap_eV": {"HSE06": 1.57, "screened hybrid": 1.9, "r²SCAN+rVV10": 1.17, "rev-vdW-DF2": 1.11, "r²SCAN+rVV10 with spin–orbit coupling": 1.04, "G₀W₀ from r²SCAN, on HSE06's structure": 1.67}, "valence_band_from_the_vacuum_eV": {"HSE06": -5.22, "screened hybrid": -5.4, "r²SCAN+rVV10": -5.08, "rev-vdW-DF2": -5.08, "r²SCAN+rVV10 with spin–orbit coupling": -4.95}, "static_screening_length_in_r²SCAN+rVV10_Å": 67.6, "carriers_trapped_by_the_perfect_sheet": {"about": "In the same cells and methods, the sheet with no defect was searched for a pair of holes or of electrons that traps itself, from joined atoms and broken bonds, and in HSE06 for a single carrier, from a few distortions. A positive depth means that they are lower trapped than in the band, and a negative one that the state is metastable. No barrier to trapping was calculated, and none of this was checked against a measurement.", "states": [{"carriers": "an electron", "structure_in_HSE06": "No bond is made or broken. The largest moment is 0.78 μB, on Mo.", "transition": "(0/-1)", "below_the_conduction_band_eV": {"HSE06": -0.06, "screened hybrid": 0.02}}, {"carriers": "two electrons", "structure_in_HSE06": "No bond is made or broken. The largest moment is 0.80 μB, on Mo.", "transition": "(0/-2)", "below_the_conduction_band_eV": {"HSE06": -0.33, "screened hybrid": -0.24}}]}, "formation_energy_eV_per_formula_unit": {"HSE06": -1.0, "r²SCAN+rVV10": -0.66, "rev-vdW-DF2": -0.53}}, "formation_energy_when_neutral_eV": {"from α-Mn": {"HSE06": 1.88, "r²SCAN+rVV10": 2.43, "rev-vdW-DF2": 3.3}}, "energy_released_as_the_free_neutral_atom_joins_the_sheet_eV": {"HSE06": 0.37, "r²SCAN+rVV10": 0.91, "rev-vdW-DF2": 0.71}, "charge_with_the_Fermi_level_at_mid_gap": {"HSE06": "+1", "screened hybrid": "+1", "r²SCAN+rVV10": "+1", "rev-vdW-DF2": "+1 or 0"}, "charges_stable_within_the_gap": {"HSE06": [1, 0, -1], "screened hybrid": [1, 0, -1]}, "charge_transition_levels": [{"transition": "(+1/0)", "from_the_vacuum_eV": {"HSE06": -4.31, "screened hybrid": -4.23, "r²SCAN+rVV10": -4.29, "rev-vdW-DF2": -4.46, "r²SCAN+rVV10 with spin–orbit coupling": -4.27}, "above_the_valence_band_eV": {"HSE06": 0.9, "screened hybrid": 1.17, "r²SCAN+rVV10": 0.79, "rev-vdW-DF2": 0.62, "r²SCAN+rVV10 with spin–orbit coupling": 0.67}, "below_the_conduction_band_eV": {"HSE06": 0.67, "screened hybrid": 0.74, "r²SCAN+rVV10": 0.38, "rev-vdW-DF2": 0.49, "r²SCAN+rVV10 with spin–orbit coupling": 0.36}}, {"transition": "(0/-1)", "from_the_vacuum_eV": {"HSE06": -3.75, "screened hybrid": -3.7, "r²SCAN+rVV10": -3.76, "r²SCAN+rVV10 with spin–orbit coupling": -3.74}, "above_the_valence_band_eV": {"HSE06": 1.47, "screened hybrid": 1.7, "r²SCAN+rVV10": 1.32, "r²SCAN+rVV10 with spin–orbit coupling": 1.2}, "below_the_conduction_band_eV": {"HSE06": 0.1, "screened hybrid": 0.2, "r²SCAN+rVV10": -0.14, "r²SCAN+rVV10 with spin–orbit coupling": -0.16}, "notes_on_the_results": {"caution": ["In HSE06 and the screened hybrid the perfect sheet's own level for trapped electrons is deeper than this one or within 0.2 eV of it, so in this step the defect holds them little better, if at all."]}}], "agreement_of_the_methods": "HSE06, r²SCAN+rVV10 and rev-vdW-DF2 agree on the sign of the formation energy from the elements, and span 1.42 eV, or 43% of the largest. HSE06, screened hybrid, r²SCAN+rVV10 and rev-vdW-DF2 agree on its charge at mid-gap, though a level lies close to there. From the vacuum, the 4 functionals' (+1/0) levels span 0.23 eV, or 15% of HSE06's gap. From the vacuum, the 3 functionals' (0/-1) levels span 0.06 eV, or 4% of HSE06's gap.", "states": [{"charge": 1, "method": "HSE06", "net_spin_μB": 6, "structure": "One Mn lies 2.01 Å beyond the sheet's outer plane of atoms, in line with a site of Mo along the normal, with 3 Te at 2.90 Å.", "largest_moments_μB": ["Mn 5.46", "Te 0.06", "Te 0.06", "Te 0.06"], "Bader_charges_e": ["Mn +0.70"], "one_electron_levels_in_the_gap_eV": {"HSE06": ["0.05: up, filled, 47% on Mn, 29% on Te, 24% on Mo", "1.44: down, empty, 58% on Mo, 27% on Te, 15% on Mn"], "r²SCAN+rVV10 with spin–orbit coupling": []}, "charge_correction_eV": 0.72, "nearest_atoms": ["Mn 0.00 0.00 3.83", "Te 0.00 2.08 1.81", "Te 1.80 -1.04 1.81", "Te -1.80 -1.04 1.81", "Mo 0.00 0.00 0.07"], "next_states_found": [{"higher_by_eV": {"HSE06": 0.15}, "net_spin_μB": 6, "structure": "One Mn lies 2.15 Å beyond the sheet's outer plane of atoms, in a hollow, with 3 Te at 2.98 Å."}, {"higher_by_eV": {"HSE06": 0.85}, "net_spin_μB": 4, "structure": "One Mn lies 1.97 Å beyond the sheet's outer plane of atoms, in a hollow, with 3 Te at 2.86 Å."}]}, {"charge": 0, "method": "HSE06", "net_spin_μB": 5, "structure": "One Mn lies 1.96 Å beyond the sheet's outer plane of atoms, in line with a site of Mo along the normal, with 3 Te at 2.87 and 2.90 (×2) Å.", "largest_moments_μB": ["Mn 5.46", "Mo -0.76", "Mo -0.72", "Mo 0.53", "Mo 0.14", "Mo 0.11", "Mo 0.10"], "Bader_charges_e": ["Mn +0.63"], "one_electron_levels_in_the_gap_eV": {"HSE06": ["0.09: up, filled, 69% on Mo, 28% on Te", "0.14: up, filled, 47% on Mn, 30% on Te, 24% on Mo", "0.58: down, filled, 69% on Mo, 29% on Te"], "r²SCAN+rVV10 with spin–orbit coupling": ["0.13: filled", "0.69: filled"]}, "nearest_atoms": ["Mn 0.00 0.00 3.78", "Te 1.77 -0.98 1.75", "Te -0.03 2.08 1.78", "Te -1.90 -1.07 1.88", "Mo -0.20 -0.05 0.08"], "next_states_found": [{"higher_by_eV": {"HSE06": 0.02}, "net_spin_μB": 7, "structure": "One Mn lies 1.90 Å beyond the sheet's outer plane of atoms, in line with a site of Mo along the normal, with 3 Te at 2.83 and 2.88 (×2) Å. Its moments are opposed (a broken-symmetry state), so this isn't a true gap between multiplets."}, {"higher_by_eV": {"HSE06": 0.05}, "net_spin_μB": 5, "structure": "One Mn lies 2.07 Å beyond the sheet's outer plane of atoms, in line with a site of Mo along the normal, with 3 Te at 2.94 Å. Its moments are opposed (a broken-symmetry state), so this isn't a true gap between multiplets."}]}, {"charge": -1, "method": "HSE06", "net_spin_μB": 6, "structure": "One Mn lies 1.89 Å beyond the sheet's outer plane of atoms, in line with a site of Mo along the normal, with 3 Te at 2.85 and 2.87 (×2) Å.", "largest_moments_μB": ["Mn 5.44", "Mo 0.88", "Mo 0.86", "Mo -0.65", "Mo -0.65", "Mo -0.19", "Mo -0.15"], "Bader_charges_e": ["Mn +0.57"], "one_electron_levels_in_the_gap_eV": {"HSE06": ["0.18: up, filled, 51% on Mn, 28% on Te, 21% on Mo", "0.49: up, filled, 69% on Mo, 30% on Te", "0.19: down, filled, 68% on Mo, 31% on Te", "0.86: down, filled, 71% on Mo, 24% on Te"], "r²SCAN+rVV10 with spin–orbit coupling": ["0.12 (×2): filled", "0.60: filled", "0.83: filled"]}, "charge_correction_eV": 0.62, "nearest_atoms": ["Mn 0.00 0.00 3.72", "Te -1.79 -1.03 1.76", "Te 1.86 -1.04 1.80", "Te 0.03 2.14 1.81", "Mo 0.07 0.05 0.08"], "next_states_found": [{"higher_by_eV": {"HSE06": 0.01}, "net_spin_μB": 4, "structure": "One Mn lies 1.87 Å beyond the sheet's outer plane of atoms, in line with a site of Mo along the normal, with 3 Te at 2.82, 2.86 and 2.88 Å. Its moments are opposed (a broken-symmetry state), so this isn't a true gap between multiplets."}, {"higher_by_eV": {"HSE06": 0.13}, "net_spin_μB": 4, "structure": "One Mn lies 1.85 Å beyond the sheet's outer plane of atoms, in line with a site of Mo along the normal, with 3 Te at 2.82 and 2.85 (×2) Å. Its moments are opposed (a broken-symmetry state), so this isn't a true gap between multiplets."}]}], "lowest_neutral_shapes_of_the_search": [{"method": "r²SCAN+rVV10, roughly, in the small cell", "above_the_lowest_eV": 0.0, "net_spin_μB": 5, "structure": "One Mn lies 1.82 Å beyond the sheet's outer plane of atoms, in line with a site of Mo along the normal, with 3 Te at 2.81 Å."}, {"method": "r²SCAN+rVV10, roughly, in the small cell", "above_the_lowest_eV": 0.16, "net_spin_μB": 5, "structure": "One Mn lies 2.11 Å beyond the sheet's outer plane of atoms, in a hollow, with 3 Te at 2.92 (×2) and 2.94 Å."}, {"method": "r²SCAN+rVV10, roughly, in the small cell", "above_the_lowest_eV": 0.38, "net_spin_μB": 3, "structure": "One Mn lies 1.15 Å beyond the sheet's outer plane of atoms, in line with a site of Mo along the normal, with 3 Te at 2.52 Å and 1 Mo at 2.82 Å."}, {"method": "r²SCAN+rVV10, roughly, in the small cell", "above_the_lowest_eV": 2.01, "net_spin_μB": 1, "structure": "One Mn lies 1.24 Å beyond the sheet's outer plane of atoms, in a hollow, with 3 Te at 2.47 (×2) and 2.54 Å and 1 Mo at 3.50 Å."}], "run_times": ["r²SCAN+rVV10 single point in our DFT code (36 atoms): 14 s on 4 vCPUs (AMD EPYC).", "r²SCAN+rVV10 rough relaxations of the search, up to eight in turn, in our DFT code, 22 runs (37 atoms): 170 to 5,218 s each on 4 vCPUs (AMD EPYC 9755).", "relaxations with a learned potential, and not DFT (37 atoms): 2 s on one shared H100.", "r²SCAN+rVV10 single point in our DFT code, 7 runs (108 to 109 atoms): 43 to 460 s each on 16 vCPUs (AMD EPYC, AMD EPYC 9755).", "r²SCAN+rVV10 relaxation in our DFT code, 17 runs (109 atoms): 277 to 807 s each on 16 vCPUs (AMD EPYC 9755, Intel Xeon 6975P-C, Intel Xeon Platinum 8488C).", "HSE06 single point in our DFT code (108 atoms): 14 s on one H100.", "HSE06 relaxation in our DFT code, 23 runs (109 atoms): 20 to 58 s each on one H100.", "HSE06 search for a lower electronic state in our DFT code, 5 runs (109 atoms): 54 to 206 s each on one H100.", "r²SCAN+rVV10 search for a lower electronic state in our DFT code, 5 runs (109 atoms): 588 to 4,469 s each on 16 vCPUs (AMD EPYC 9755).", "screened hybrid single point in our DFT code (108 atoms): 31 s on one H200.", "screened hybrid single point with a search for a lower electronic state in our DFT code, 5 runs (109 atoms): 130 to 168 s each on one H100.", "rev-vdW-DF2 single point in our DFT code (108 atoms): 26 s on 16 vCPUs (AMD EPYC).", "rev-vdW-DF2 relaxation with a search for a lower electronic state in our DFT code, 5 runs (109 atoms): 388 to 920 s each on 16 vCPUs (AMD EPYC 9755).", "r²SCAN+rVV10 spin–orbit single point in our DFT code (108 atoms): 15 s on one H200.", "r²SCAN+rVV10 spin–orbit single point with a search for a lower electronic state in our DFT code, 5 runs (109 atoms): 42 to 79 s each on one H100."]}